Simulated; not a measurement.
{"formula": "Ag2CuPSe4", "space_group": "I-4", "property": "Seebeck coefficient against doping and temperature", "of": {"carriers": "electrons"}, "method": {"name": "Boltzmann equation at a constant relaxation time, on HSE06's bands with spin–orbit coupling, as our own script fitted them to its levels and r²SCAN's", "program": "The DFT code and BoltzTraP2 26.3.1", "known_error": "In our tests on 16 doped crystals with gaps under 1 eV in r²SCAN, it missed 66 measured coefficients by 20 μV/K in the median, and nine in ten by under 70."}, "notes": ["BoltzTraP2 interpolated the bands from 338 k-points that symmetry leaves distinct, and misses further points near the edges by about 4 meV.", "Each mass is that of one parabolic band with as many electrons and the same conductivity or Seebeck coefficient.", "The values without an axis are for grains of all orientations side by side.", "While one sign of carrier conducts, the coefficient depends on how the relaxation time changes with energy, and not on its length. The second set of values has scattering in proportion to the density of states, which in doped crystals missed measurements by more, nearly always falling short, and sometimes had the wrong sign.", "Doping only moves the Fermi level in the static crystal's bands, which is crude at 10²¹ per cm³. Phonon drag and polarons are left out, and whether the crystal can be so doped or so heated isn't calculated.", "The remaining notes are on the crystal's structure and ground state.", "r²SCAN puts Cu's and Ag's filled d levels too high, so such a compound's gap is typically 0.6 to 1.1 eV too narrow, and can close."], "caution": "Some of these results are doubtful; see the notes after them.", "values": {"net_doping_per_cm3": [1e+18, 1e+19, 1e+20, 1e+21], "seebeck_coefficient_microvolt_per_K": {"300 K": [-243, -89, -33, null], "600 K": [-337, -159, -76, null], "900 K": [-411, -228, -123, null]}, "seebeck_coefficient_with_scattering_by_density_of_states_microvolt_per_K": {"300 K": [-189, -50, 26, null], "600 K": [-274, -100, 20, null], "900 K": [-332, -146, -3, null]}, "seebeck_coefficient_by_axis_microvolt_per_K": {"a": {"300 K": [-243, -89, -35, null], "600 K": [-338, -160, -83, null], "900 K": [-414, -232, -134, null]}, "c": {"300 K": [-242, -89, -29, null], "600 K": [-336, -158, -62, null], "900 K": [-404, -219, -99, null]}}, "conductivity_over_relaxation_time_1e18_per_ohm_m_s": {"300 K": [0.19, 1.7, 10, null], "600 K": [0.17, 1.5, 9.4, null], "900 K": [0.14, 1.3, 8.0, null]}, "conductivity_over_relaxation_time_by_axis_1e18_per_ohm_m_s": {"a": {"300 K": [0.19, 1.7, 10, null], "600 K": [0.17, 1.5, 9.6, null], "900 K": [0.14, 1.3, 8.3, null]}, "c": {"300 K": [0.19, 1.7, 10, null], "600 K": [0.17, 1.5, 9.1, null], "900 K": [0.14, 1.3, 7.4, null]}}, "undoped_seebeck_coefficient_microvolt_per_K": {"900 K": -452}, "undoped_seebeck_coefficient_with_scattering_by_density_of_states_microvolt_per_K": {"900 K": -647}, "undoped_seebeck_coefficient_by_axis_microvolt_per_K": {"a": {"900 K": -444}, "c": {"900 K": -469}}, "undoped_conductivity_over_relaxation_time_1e18_per_ohm_m_s": {"900 K": 0.0039}, "undoped_conductivity_over_relaxation_time_by_axis_1e18_per_ohm_m_s": {"a": {"900 K": 0.0039}, "c": {"900 K": 0.0038}}, "undoped_carriers_of_each_sign_per_cm3": {"900 K": 2.4e+16}, "fermi_level_above_the_conduction_band_bottom_eV": {"300 K": [0.0, 0.11, 0.39, null], "600 K": [-0.07, 0.08, 0.35, null], "900 K": [-0.17, 0.03, 0.29, null]}, "conductivity_mass_in_electron_masses": {"300 K": [0.15, 0.17, 0.27, null], "600 K": [0.17, 0.18, 0.3, null], "900 K": [0.2, 0.22, 0.35, null]}, "seebeck_mass_in_electron_masses": {"300 K": [0.14, 0.15, 0.24, null], "600 K": [0.15, 0.15, 0.28, null], "900 K": [0.18, 0.19, 0.33, null]}, "highest_power_factor_over_relaxation_time_1e10_W_per_m_K2_s": {"300 K": 3.7, "600 K": 12, "900 K": 24}, "doping_at_that_power_factor_per_cm3": {"300 K": 3e+20, "600 K": 4e+20, "900 K": 5e+20}, "seebeck_coefficient_at_that_power_factor_microvolt_per_K": {"300 K": -44, "600 K": -77, "900 K": -103}, "with_a_coefficient_of_at_least_100_microvolt_per_K": {"highest_power_factor_over_relaxation_time_1e10_W_per_m_K2_s": {"300 K": 1.4, "600 K": 4.0}, "doping_at_that_power_factor_per_cm3": {"300 K": 4e+18, "600 K": 2e+19}, "seebeck_coefficient_at_that_power_factor_microvolt_per_K": {"300 K": -134, "600 K": -129}}, "gap_of_these_bands_eV": 1.22}, "structure": {"cell": {"a": 5.94, "c": 10.575}, "sites": [["Ag", "2a", 0, 0, 0], ["Ag", "2c", 0, 0.5, 0.25], ["Cu", "2b", 0, 0, 0.5], ["P", "2d", 0, 0.5, 0.75], ["Se", "8g", 0.202, 0.2648, 0.6273]], "relaxed_in": "r²SCAN", "starting_structure": "a calculated one from the Alexandria database"}, "ground_state": {"method": "r²SCAN", "program": "dft", "energy_above_hull_meV_per_atom": 13, "magnetic_order": "none"}, "notes_on_the_results": {"notes": ["The bands are r²SCAN's, corrected by a fit to HSE06's own levels at 48 k-points. Near the edges the fit misses a point that is left out of it by about 9 meV, on average.", "The bands have a gap of 1.22 eV, against a gap of 0.58 eV in r²SCAN with spin–orbit coupling.", "Within 0.3 eV of their bottom, the conduction bands have minima at Γ (one valley). Near the valence band's top the fit misses one of HSE06's own levels by 28 meV.", "The undoped values hang on the gap, and the coefficient above all on the assumption that electrons and holes have the same relaxation time. At 900 K they hold only for a perfect crystal, since a real one's defects can outnumber so few carriers. At 300 and 600 K the gap is too wide for the sums to give them.", "A null Seebeck coefficient at one doping is where the Fermi level would lie over 0.5 eV beyond the gap, which wasn't calculated.", "The highest power factor is sought among the dopings of 10¹⁷ to 10²¹ per cm³ that give the coefficient the carriers' own sign, and leave the Fermi level within 0.5 eV of the gap. At 300, 600 and 900 K it is still rising at one of those limits. At 300 and 600 K its coefficient is under 100 μV/K in size, so the carriers' own conduction of heat would leave a poor thermoelectric."]}, "run_times": {"this_property": ["r²SCAN+SOC single point with band energies, 7 runs (8 atoms, 5×5×5 k-mesh): from 13 s (bands at 6 k-points) to 60 s (bands at 119 k-points) on 16 vCPUs (AMD EPYC), summing to 3.7 min.", "Gaussian-process model of a hybrid's correction to the bands, 4 runs: 2 s each on 4 vCPUs (AMD EPYC), summing to 8 s.", "HSE06+SOC single point with band energies, 3 runs (8 atoms, 3×3×3 k-mesh, light settings): from 2.9 min (bands at 12 k-points) to 3.6 min (bands at 18 k-points) on 16 vCPUs (AMD EPYC), summing to 10 min.", "BoltzTraP2, band interpolation and Boltzmann transport (8 atoms, 10 bands, 338 irreducible k-points): 14 s on 4 vCPUs (AMD EPYC).", "BoltzTraP2, band interpolation and search for valleys (8 atoms, 10 bands, 338 irreducible k-points): 13 s on 4 vCPUs (AMD EPYC).", "Together these used 3.7 vCPU-hours."]}}